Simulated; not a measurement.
{"formula": "Ca2CoRh2Ir2B4", "space_group": "Fmmm", "property": "relaxed structure and formation energy", "method": {"name": "r²SCAN", "program": "dft", "known_error": "On alloys and other crystals with few anions or none in our tests, it missed measured formation enthalpies by 0.05 eV per atom and volumes by 1.5% on average. Its competing phases and elements may have used any of our builds. Put on one zero, their energies agreed within 0.13 meV per atom in nine of ten, but about one magnetic run in fifty ended in another state."}, "notes": ["A learned potential took the relaxation's first steps, and DFT finished it. No distortion of lower symmetry was looked for, except any that an order of spins or orbitals brings, so the crystal may be unstable against one.", "The values with spin–orbit coupling rest on a further run, with no atom moved. All the others leave it out.", "The hull is built from a list of measured and predicted phases of these elements, in the same method. Most of those were relaxed by a learned potential and then loosely by DFT, which in a few left the potential's cell as it was.", "In our tests the cohesive energies of 22 transition metals missed by 0.4 eV per atom on average, and a compound carries its elements' errors in proportion.", "The states at the Fermi level are averaged over about 0.1 eV.", "Our list of phases has no other structure of this formula, so none was compared.", "r²SCAN puts the magnetic metals Cr, Fe and Co too low in energy beside many of their compounds, so one that has been made can seem unstable, most of all where that element is among its competing phases. In our tests, the formation energies of CoSb, Co₂P, Zr₂Co, HfCo₂, FeGe, FeSi and Cr₃Si lay about 0.1 to 0.2 eV per atom above measured ones, but those of Pt's alloys with Cr or Fe (CrPt₃, FePt, FePt₃ and Fe₃Pt) lay about as far below."], "values": {"formation_energy_eV_per_atom": -0.626, "energy_above_hull_meV_per_atom": 45, "cohesive_energy_eV_per_atom": 5.97, "band_gap_eV": 0.0, "states_at_fermi_level_per_eV_per_atom": 0.34, "unenhanced_sommerfeld_coefficient_mJ_per_K2_per_mol_of_atoms": 0.8, "density_g_per_cm3": 8.94, "volume_Å3_per_atom": 13.05, "magnetic_order": "none", "formation_energy_with_spin_orbit_eV_per_atom": -0.618, "band_gap_with_spin_orbit_eV": 0.0, "states_at_fermi_level_with_spin_orbit_per_eV_per_atom": 0.35, "dimensions_of_bonding": 3, "is_polar": false, "nearest_neighbours_Å": {"Co–B": 2.03, "Ir–B": 2.13, "Rh–B": 2.21, "Ca–B": 2.95}, "neighbours": {"Ca": "6 B (2 at 2.95 and 4 at 3.07 Å), 4 Ir at 2.99 Å, 1 Ca at 3.10 Å, 4 Rh at 3.13 Å and 2 Co at 3.14 Å [2 more B at 3.29 Å]", "Co": "4 B at 2.03 Å, 4 Rh at 2.71 Å and 4 Ca at 3.14 Å", "Rh": "4 B at 2.21 Å, 2 Co at 2.71 Å, 2 Rh at 2.73 Å, 2 Ir at 2.80 Å and 4 Ca at 3.13 Å", "Ir": "4 B at 2.13 Å, 2 Ir at 2.73 Å, 2 Rh at 2.80 Å and 4 Ca at 2.99 Å", "B": "1 Co at 2.03 Å, 2 Ir at 2.13 Å, 2 Rh at 2.21 Å and 3 Ca (1 at 2.95 and 2 at 3.07 Å)"}, "shortest_distances_of_other_pairs_Å": {"Co–Ir": 3.9}, "lowest_mixture_of_other_formulas": [{"formula": "CaIr2B2", "space_group": "Fddd", "share_of_atoms": 0.455, "formation_energy_eV_per_atom": -0.779, "structure_is_from": "the Materials Project"}, {"formula": "CaRh2B2", "space_group": "Fddd", "share_of_atoms": 0.455, "formation_energy_eV_per_atom": -0.696, "structure_is_from": "the Materials Project"}, {"formula": "Co", "share_of_atoms": 0.091}], "energy_above_that_mixture_meV_per_atom": 45}, "structure": {"cell": {"a": 5.455, "b": 9.386, "c": 11.213}, "sites": [["Ca", "8i", 0, 0, 0.3618], ["Co", "4a", 0, 0, 0], ["Rh", "8e", 0.25, 0.25, 0], ["Ir", "8f", 0.25, 0.25, 0.25], ["B", "16m", 0, 0.15, 0.1307]], "relaxed_in": "r²SCAN", "before_relaxation": {"source": "a calculated one from the Open Quantum Materials Database", "space_group": "Fmmm", "cell": {"a": 5.488, "b": 9.466, "c": 11.276}, "sites": [["Ca", "8i", 0, 0, 0.3615], ["Co", "4a", 0, 0, 0], ["Rh", "8e", 0.25, 0.25, 0], ["Ir", "8f", 0.25, 0.25, 0.25], ["B", "16m", 0, 0.1493, 0.1311]]}}, "notes_on_the_results": {"notes": ["The formation energy is relative to fcc Ca, ferromagnetic fcc Co (lower in r²SCAN than its usual form), fcc Rh, fcc Ir and α-rhombohedral B.", "No lower state came from starting with parallel or opposed spins. The first, coarse run had moments, which died in the relaxation."]}, "run_times": {"relaxation_and_ground_state": ["The learned potential PET-OMat, first guess at the structure, which DFT may not use (11 atoms): 10 s on 4 vCPUs (AMD EPYC).", "r²SCAN single point, 6 runs (11 atoms): from 12 s (240 k-points, light settings) to 26 s (240 k-points, spin-polarised, light settings) on 4 vCPUs (AMD EPYC), summing to 1.9 min.", "r²SCAN single point, 5 runs: from 9 s (11 atoms, 9×9×9 k-mesh) to 33 s (22 atoms, 128 k-points, spin-polarised, light settings) on 16 vCPUs (AMD EPYC), summing to 99 s.", "r²SCAN relaxation, 2 runs (11 atoms, 256 k-points, spin-polarised, 6 steps): 18 to 23 s each on 16 vCPUs (AMD EPYC).", "r²SCAN single point with band energies (11 atoms, 360 k-points, bands at 251 k-points): 12 s on 16 vCPUs (AMD EPYC).", "r²SCAN single point with density of states (11 atoms, 135 k-points, 1,080-point k-mesh for the density of states): 11 s on 16 vCPUs (AMD EPYC).", "r²SCAN+SOC single point with density of states (11 atoms, 135 k-points, 1,080-point k-mesh for the density of states): 28 s on 16 vCPUs (AMD EPYC).", "Together these used 59 vCPU-minutes."]}}